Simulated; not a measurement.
{"formula": "CsDyZnTe3", "space_group": "Cmcm", "property": "an insulator's quasiparticle gap, as photoemission measures it", "method": {"name": "a repeat of G₀W₀, starting from the crystal as relaxed in r²SCAN+rVV10", "program": "Our DFT code for the ground state", "settings": {"start": "r²SCAN"}, "as_run": ["VASP couldn't repeat G₀W₀ from r²SCAN. VASP has no PAW file for GW of Dy."], "the_first_calculation_in_general": "One step of many-body perturbation theory corrects a starting functional's band edges for screened exchange and correlation. Excitons, phonons and spin–orbit coupling, which usually lower absorption edges, are left out. Started from r²SCAN it averaged 0.1 eV above 24 simple solids' measured gaps, and started from HSE06 0.3, scattering by 0.2. From r²SCAN, shallow filled d levels left gaps too narrow, by 1.4 eV in CuCl and 0.5 in ZnO, probably partly because our basis is incomplete. Our DFT code calculates the quasiparticle levels. Our own scripts extrapolate them in plane waves and k-points, interpolate the corrections onto the crystal's denser bands, and for heavy atoms may estimate spin–orbit coupling from its effect in r²SCAN.", "caveats": ["Our PAW files hold the 4f electrons of Dy in the core, as those of a trivalent ion, so its 4f moments and levels are left out unless a method treats that shell by name."]}, "values": {}, "structure": {"cell": {"a": 4.376, "b": 16.74, "c": 11.604}, "sites": [["Cs", "4c", 0, 0.2556, 0.25], ["Dy", "4a", 0, 0, 0], ["Zn", "4c", 0, 0.5402, 0.25], ["Te", "4c", 0, 0.9419, 0.25], ["Te", "8f", 0, 0.377, 0.557]], "relaxed_in": "r²SCAN+rVV10", "starting_structure": "a measured one from the Crystallography Open Database"}, "notes_on_the_results": {"notes": ["VASP couldn't repeat G₀W₀ from r²SCAN. VASP has no PAW file for GW of Dy."]}}